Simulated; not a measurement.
{"formula": "SrCa5", "space_group": "Cmmm", "property": "Bader charges", "method": {"name": "r²SCAN, with Bader's analysis of the density", "program": "our DFT code", "known_error": "In our tests on over 100 crystals, our DFT code's and VASP's mean charges of an element differed by 0.01 e in the median, and by about 0.3 e at most, in perchlorates, where our DFT code's match a calculation with all the electrons."}, "notes": ["Sites are numbered by element in the order of the structure's list, and are given only where an element's atoms differ by 0.05 e or more.", "A Bader charge is not an oxidation state: in a salt it's usually smaller, and in an alloy it also counts how the atoms share the space.", "Our own script averages the atoms' charges, and gives any maximum of the density on a bond between two like atoms of a non-metal or metalloid to those atoms.", "Electrons between the atoms, as in an electride, count as an atom's unless the density has a maximum there."], "structure": {"cell": {"a": 5.653, "b": 16.858, "c": 5.707}, "sites": [["Sr", "2a", 0, 0, 0], ["Ca", "2c", 0.5, 0, 0.5], ["Ca", "4i", 0, 0.33, 0], ["Ca", "4j", 0, 0.1692, 0.5]], "relaxed_in": "r²SCAN", "starting_structure": "a calculated one from the Alexandria database"}, "values": {"mean_charges_e": {"Sr": 0.88, "Ca": -0.18}, "charges_of_unlike_sites_e": {"Ca1": -0.17, "Ca2": -0.04, "Ca3": -0.32}, "mean_basin_volumes_Å3": {"Sr": 32.3, "Ca": 47.9}}, "ground_state": {"method": "r²SCAN", "program": "our DFT code", "energy_above_hull_meV_per_atom": 15, "magnetic_order": "none"}, "run_times": {"this_property": ["Our DFT code, r²SCAN single point with Bader charges (6 atoms, 324 k-points): 29 s on 4 vCPUs (AMD EPYC)."]}}